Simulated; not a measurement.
{"formula": "KPrPdO3", "space_group": "C2/m", "property": "Seebeck coefficient against doping and temperature", "of": {"carriers": "electrons"}, "method": {"name": "Boltzmann equation at a constant relaxation time, on r²SCAN's bands with spin–orbit coupling", "program": "VASP 6.6.1 and BoltzTraP2 26.3.1", "known_error": "In our tests on 18 doped crystals with gaps under 1 eV in r²SCAN, it missed 76 measured coefficients by 24 μV/K in the median, and nine in ten by under 100."}, "notes": ["The bands are VASP's, with its own PAW files, since our DFT code can't give spin–orbit coupling with the PAW files that we made to hold 4f in the core. So their gap without the coupling can differ from the ground state's.", "BoltzTraP2 interpolated the bands from 589 k-points that symmetry leaves distinct, and misses further points near the edges by about 1 meV.", "Each mass is that of one parabolic band with as many electrons and the same conductivity or Seebeck coefficient. Those are of the electrons alone, and count the undoped crystal's own among them.", "While one sign of carrier conducts, the coefficient depends on how the relaxation time changes with energy, and not on its length. The second set of values has scattering in proportion to the density of states, which in doped crystals missed measurements by more, nearly always falling short, and sometimes had the wrong sign.", "The highest power factor is sought among the dopings of 10¹⁷ to 10²¹ per cm³ that give the coefficient the carriers' own sign, and leave the Fermi level within 0.5 eV of the gap.", "Doping only moves the Fermi level in the static crystal's bands, which is crude at 10²¹ per cm³. Phonon drag and polarons are left out, and whether the crystal can be so doped or so heated isn't calculated.", "The remaining notes are on the crystal's structure and ground state.", "Pr is calculated as trivalent, with its 4f electrons held in the core, so their moment and levels are left out. Its PAW file is pslibrary's, regenerated with an added f projector that was set by agreement with VASP.", "Pr's filled 4f level can really lie above the anions' bands, and narrow the gap greatly."], "caution": "Some of these results are doubtful; see the notes after them.", "values": {"net_doping_per_cm3": [1e+18, 1e+19, 1e+20, 1e+21], "seebeck_coefficient_microvolt_per_K": {"300 K": [-605, -407, -214, -47], "600 K": [-656, -475, -278, -92], "900 K": [-406, -459, -313, -122]}, "seebeck_coefficient_with_scattering_by_density_of_states_microvolt_per_K": {"300 K": [-566, -369, -189, -31], "600 K": [-648, -457, -262, -76], "900 K": [-504, -472, -301, -116]}, "seebeck_coefficient_by_axis_microvolt_per_K": {"best conducting": {"300 K": [-607, -409, -216, -47], "600 K": [-657, -476, -278, -92], "900 K": [-408, -460, -314, -122]}, "second": {"300 K": [-558, -360, -162, -61], "600 K": [-614, -424, -227, -75], "900 K": [-437, -434, -268, -86]}, "third": {"300 K": [-526, -328, -137, -116], "600 K": [-538, -451, -265, -123], "900 K": [35, -274, -311, -120]}}, "conductivity_over_relaxation_time_1e18_per_ohm_m_s": {"300 K": [0.053, 0.53, 5.2, 47], "600 K": [0.053, 0.5, 4.9, 46], "900 K": [0.3, 0.59, 4.7, 44]}, "conductivity_over_relaxation_time_by_axis_1e18_per_ohm_m_s": {"best conducting": {"300 K": [0.15, 1.5, 15, 140], "600 K": [0.15, 1.5, 15, 140], "900 K": [0.89, 1.7, 14, 130]}, "second": {"300 K": [0.0038, 0.037, 0.33, 1.2], "600 K": [0.0024, 0.023, 0.21, 1.3], "900 K": [0.01, 0.021, 0.17, 1.2]}, "third": {"300 K": [0.00068, 0.0066, 0.051, 0.32], "600 K": [0.00046, 0.004, 0.037, 0.38], "900 K": [0.0041, 0.0054, 0.036, 0.36]}}, "undoped_seebeck_coefficient_microvolt_per_K": {"600 K": -541, "900 K": -385}, "undoped_seebeck_coefficient_with_scattering_by_density_of_states_microvolt_per_K": {"600 K": -716, "900 K": -503}, "undoped_seebeck_coefficient_by_axis_microvolt_per_K": {"best conducting": {"600 K": -544, "900 K": -387}, "second": {"600 K": -620, "900 K": -423}, "third": {"600 K": 161, "900 K": 74}}, "undoped_conductivity_over_relaxation_time_1e18_per_ohm_m_s": {"600 K": 0.013, "900 K": 0.28}, "undoped_conductivity_over_relaxation_time_by_axis_1e18_per_ohm_m_s": {"best conducting": {"600 K": 0.038, "900 K": 0.83}, "second": {"600 K": 0.00055, "900 K": 0.0096}, "third": {"600 K": 0.00023, "900 K": 0.0041}}, "undoped_carriers_of_each_sign_per_cm3": {"600 K": 2.2e+17, "900 K": 5e+18}, "fermi_level_above_the_conduction_band_bottom_eV": {"300 K": [-0.12, -0.06, 0.01, 0.16], "600 K": [-0.28, -0.17, -0.04, 0.15], "900 K": [-0.34, -0.28, -0.11, 0.14]}, "conductivity_mass_in_electron_masses": {"300 K": [0.53, 0.53, 0.54, 0.6], "600 K": [0.56, 0.57, 0.57, 0.62], "900 K": [0.59, 0.59, 0.6, 0.64]}, "seebeck_mass_in_electron_masses": {"300 K": [2.4, 2.4, 2.3, 1.6], "600 K": [2.0, 2.0, 2.0, 1.6], "900 K": [1.8, 1.8, 1.8, 1.5]}, "highest_power_factor_over_relaxation_time_1e10_W_per_m_K2_s": {"300 K": 26, "600 K": 50, "900 K": 72}, "doping_at_that_power_factor_per_cm3": {"300 K": 2e+20, "600 K": 4e+20, "900 K": 5e+20}, "seebeck_coefficient_at_that_power_factor_microvolt_per_K": {"300 K": -159, "600 K": -171, "900 K": -171}, "gap_of_these_bands_eV": 0.82}, "structure": {"cell": {"a": 13.348, "b": 3.966, "c": 7.435, "beta": 105.3}, "sites": [["K", "4i", 0.1425, 0, 0.0652], ["Pr", "4i", 0.1495, 0, 0.5806], ["Pd", "4i", 0.4939, 0, 0.7279], ["O", "4i", 0.0064, 0, 0.3028], ["O", "4i", 0.3332, 0, 0.6359], ["O", "4i", 0.3484, 0, 0.2157]], "relaxed_in": "r²SCAN", "starting_structure": "a measured one from the Crystallography Open Database"}, "ground_state": {"method": "r²SCAN", "program": "our DFT code", "energy_above_hull_meV_per_atom": 0, "magnetic_order_without_4f_moments": "none"}, "notes_on_the_results": {"notes": ["The undoped crystal's own electrons and holes change the coefficient by 10 μV/K or more up to 10¹⁸ per cm³ at 600 K and up to 10¹⁹ at 900 K, and the second set's often at heavier doping and lower temperature too. Those values hang on the gap, and on giving electrons and holes the same relaxation time. r²SCAN usually makes a gap too narrow. In our DFT code and without spin–orbit coupling, HSE06 gives these bands a gap of 2.33 eV.", "The bands have a gap of 0.82 eV, against a gap of 0.82 eV without spin–orbit coupling. The 4f electrons of Pr are held in the core. That leaves out their moments, which would scatter the carriers, and their levels, which may lie in the gap and trap them.", "Within 0.3 eV of their bottom, the conduction bands have minima at the zone-boundary point k = (1, 0, 0) (one valley) and at the zone-boundary point k = (1, 0, −0.5) (one valley, 0.13 eV higher). Here k is in the reciprocal axes of the conventional cell. Valleys with a barrier of under 15 meV between them count as one.", "The undoped values hang on the gap, and the coefficient above all on the assumption that electrons and holes have the same relaxation time. At 300 K the gap is too wide for the sums to give them.", "The values without an axis are for grains of all orientations side by side. In so low a symmetry the axes are the conductivity's principal ones, which are found anew at each doping and temperature. It can conduct under 5% as well along the second and along the third as it does at best, so the coefficient there is of little use, and a few carriers of the other sign can set it.", "The remaining notes are on the crystal's structure and ground state.", "In our tests on compounds of Rh, Ir, Pd, Pt or Au with oxygen or a halogen, so narrow a gap in r²SCAN was typically 45 to 65% narrower than HSE06's, which may itself be too wide."]}, "run_times": {"this_property": ["VASP, r²SCAN single point (12 atoms, 30 k-points, light settings): 87 s on 4 vCPUs (AMD EPYC).", "VASP, r²SCAN single point (12 atoms, 120 k-points): 1.9 min on 16 vCPUs (AMD EPYC).", "VASP, r²SCAN single point with band energies (12 atoms, 120 k-points, bands at 208 k-points): 7.3 min on 16 vCPUs (AMD EPYC).", "VASP, r²SCAN+SOC single point with band energies, 4 runs (12 atoms, 120 k-points): from 20 min (bands at 29 k-points) to 90 min (bands at 283 k-points) on 16 vCPUs (AMD EPYC), summing to 3.9 h.", "BoltzTraP2, band interpolation and Boltzmann transport (12 atoms, 9 bands, 589 irreducible k-points): 28 s on 4 vCPUs (AMD EPYC).", "BoltzTraP2, band interpolation and search for valleys (12 atoms, 9 bands, 589 irreducible k-points): 26 s on 4 vCPUs (AMD EPYC).", "Together these used 64 vCPU-hours."]}}